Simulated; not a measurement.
{"formula": "Ca3AlAs3", "space_group": "Pnma", "property": "infrared spectrum", "method": {"name": "r²SCAN, from the harmonic vibrations at Γ and the Born charges", "program": "dft", "known_error": "In our tests of r²SCAN on 200 measured infrared and Raman lines of 41 crystals, half of the frequencies were within 1.6% and nine in ten within 7%, soft ones worst, but no intensity was compared with a measurement."}, "notes": ["By symmetry, the optical modes are 14Ag + 7B1g + 14B2g + 7B3g, seen in Raman spectra alone; 13B1u + 6B2u + 13B3u, seen in infrared spectra alone; and 7Au, seen in neither.", "Only a few kinds of bond are examined in naming a mode's motion, so it may also stretch others.", "The lines are at their harmonic, transverse frequencies. Stability away from Γ wasn't calculated. Intensities are areas, averaged over directions and for a mole of the formula as it's written. A relative one has the largest as 100, and is null where symmetry forbids the line. Brackets give the direction of the field that is absorbed. Only the main shares of the kinetic energy are given."], "caution": "The crystal's structure or ground state is in some doubt; see the notes after the results.", "values": {"infrared_active_lines": 32, "strongest_line_cm-1": 208, "its_intensity_km_per_mol": 555, "total_intensity_km_per_mol": 2745, "highest_polar_longitudinal_frequency_cm-1": 349, "lines": [{"frequency_cm-1": 53, "symmetry": "Ag", "relative_intensity": null, "raman_active": true, "kinetic_energy": "As 64%, Ca 29%"}, {"frequency_cm-1": 60, "symmetry": "B1g", "relative_intensity": null, "raman_active": true, "kinetic_energy": "As 65%, Ca 27%"}, {"frequency_cm-1": 63, "symmetry": "B3u (∥ a)", "relative_intensity": 3, "raman_active": false, "kinetic_energy": "As 56%, Ca 43%"}, {"frequency_cm-1": 64, "symmetry": "Au", "relative_intensity": null, "raman_active": false, "kinetic_energy": "As 62%, Ca 30%"}, {"frequency_cm-1": 67, "symmetry": "B3g", "relative_intensity": null, "raman_active": true, "kinetic_energy": "As 61%, Ca 31%"}, {"frequency_cm-1": 74, "symmetry": "B3u (∥ a)", "relative_intensity": 1, "raman_active": false, "kinetic_energy": "As 73%, Ca 18%"}, {"frequency_cm-1": 74, "symmetry": "B1u (∥ c)", "relative_intensity": 0, "raman_active": false, "kinetic_energy": "Ca 52%, As 46%"}, {"frequency_cm-1": 77, "symmetry": "B2g", "relative_intensity": null, "raman_active": true, "kinetic_energy": "As 69%, Ca 30%"}, {"frequency_cm-1": 82, "symmetry": "Ag", "relative_intensity": null, "raman_active": true, "kinetic_energy": "As 60%, Ca 38%"}, {"frequency_cm-1": 86, "symmetry": "Au", "relative_intensity": null, "raman_active": false, "kinetic_energy": "As 57%, Ca 41%"}, {"frequency_cm-1": 92, "symmetry": "Ag", "relative_intensity": null, "raman_active": true, "kinetic_energy": "As 85%"}, {"frequency_cm-1": 94, "symmetry": "B2g", "relative_intensity": null, "raman_active": true, "kinetic_energy": "As 73%, Ca 18%"}, {"frequency_cm-1": 96, "symmetry": "B1u (∥ c)", "relative_intensity": 10, "raman_active": false, "kinetic_energy": "As 68%, Ca 24%"}, {"frequency_cm-1": 100, "symmetry": "B3g", "relative_intensity": null, "raman_active": true, "kinetic_energy": "As 59%, Ca 41%"}, {"frequency_cm-1": 104, "symmetry": "B1u (∥ c)", "relative_intensity": 2, "raman_active": false, "kinetic_energy": "As 58%, Ca 41%"}, {"frequency_cm-1": 106, "symmetry": "B2u (∥ b)", "relative_intensity": 2, "raman_active": false, "kinetic_energy": "As 60%, Ca 39%"}, {"frequency_cm-1": 110, "symmetry": "B1g", "relative_intensity": null, "raman_active": true, "kinetic_energy": "As 56%, Ca 44%"}, {"frequency_cm-1": 112, "symmetry": "B2g", "relative_intensity": null, "raman_active": true, "kinetic_energy": "As 82%"}, {"frequency_cm-1": 117, "symmetry": "B1g", "relative_intensity": null, "raman_active": true, "kinetic_energy": "As 80%"}, {"frequency_cm-1": 117, "symmetry": "B3g", "relative_intensity": null, "raman_active": true, "kinetic_energy": "As 80%"}, {"frequency_cm-1": 118, "symmetry": "B3u (∥ a)", "relative_intensity": 0, "raman_active": false, "kinetic_energy": "As 54%, Ca 42%"}, {"frequency_cm-1": 126, "symmetry": "B2g", "relative_intensity": null, "raman_active": true, "kinetic_energy": "As 72%, Ca 27%"}, {"frequency_cm-1": 126, "symmetry": "Au", "relative_intensity": null, "raman_active": false, "kinetic_energy": "As 84%"}, {"frequency_cm-1": 126, "symmetry": "B2u (∥ b)", "relative_intensity": 6, "raman_active": false, "kinetic_energy": "As 76%, Ca 19%"}, {"frequency_cm-1": 126, "symmetry": "Ag", "relative_intensity": null, "raman_active": true, "kinetic_energy": "Ca 53%, As 41%"}, {"frequency_cm-1": 134, "symmetry": "B2g", "relative_intensity": null, "raman_active": true, "kinetic_energy": "As 77%, Ca 18%"}, {"frequency_cm-1": 135, "symmetry": "B1u (∥ c)", "relative_intensity": 0, "raman_active": false, "kinetic_energy": "As 80%, Ca 19%"}, {"frequency_cm-1": 142, "symmetry": "Ag", "relative_intensity": null, "raman_active": true, "kinetic_energy": "Ca 51%, As 48%"}, {"frequency_cm-1": 142, "symmetry": "B3u (∥ a)", "relative_intensity": 8, "raman_active": false, "kinetic_energy": "As 63%, Ca 33%"}, {"frequency_cm-1": 143, "symmetry": "Ag", "relative_intensity": null, "raman_active": true, "kinetic_energy": "As 71%, Ca 24%"}, {"frequency_cm-1": 145, "symmetry": "B1u (∥ c)", "relative_intensity": 27, "raman_active": false, "kinetic_energy": "Ca 53%, As 39%"}, {"frequency_cm-1": 147, "symmetry": "B3u (∥ a)", "relative_intensity": 15, "raman_active": false, "kinetic_energy": "Ca 53%, As 42%"}, {"frequency_cm-1": 148, "symmetry": "B2g", "relative_intensity": null, "raman_active": true, "kinetic_energy": "Ca 87%"}, {"frequency_cm-1": 149, "symmetry": "Au", "relative_intensity": null, "raman_active": false, "kinetic_energy": "Ca 93%"}, {"frequency_cm-1": 153, "symmetry": "Ag", "relative_intensity": null, "raman_active": true, "kinetic_energy": "Ca 74%, As 24%"}, {"frequency_cm-1": 153, "symmetry": "B2u (∥ b)", "relative_intensity": 1, "raman_active": false, "kinetic_energy": "Ca 81%, As 19%"}, {"frequency_cm-1": 153, "symmetry": "B2g", "relative_intensity": null, "raman_active": true, "kinetic_energy": "Ca 71%, As 28%"}, {"frequency_cm-1": 158, "symmetry": "B3u (∥ a)", "relative_intensity": 4, "raman_active": false, "kinetic_energy": "Ca 55%, As 43%"}, {"frequency_cm-1": 160, "symmetry": "B1u (∥ c)", "relative_intensity": 26, "raman_active": false, "kinetic_energy": "As 54%, Ca 44%"}, {"frequency_cm-1": 160, "symmetry": "B1g", "relative_intensity": null, "raman_active": true, "kinetic_energy": "Ca 90%"}, {"frequency_cm-1": 161, "symmetry": "B3g", "relative_intensity": null, "raman_active": true, "kinetic_energy": "Ca 89%"}, {"frequency_cm-1": 173, "symmetry": "B2u (∥ b)", "relative_intensity": 23, "raman_active": false, "kinetic_energy": "Ca 60%, As 40%"}, {"frequency_cm-1": 173, "symmetry": "B1u (∥ c)", "relative_intensity": 6, "raman_active": false, "kinetic_energy": "As 50%, Ca 42%"}, {"frequency_cm-1": 174, "symmetry": "B1g", "relative_intensity": null, "raman_active": true, "kinetic_energy": "Ca 56%, As 44%"}, {"frequency_cm-1": 178, "symmetry": "B3u (∥ a)", "relative_intensity": 7, "raman_active": false, "kinetic_energy": "As 73%, Ca 25%"}, {"frequency_cm-1": 179, "symmetry": "B2g", "relative_intensity": null, "raman_active": true, "kinetic_energy": "Ca 51%, As 41%"}, {"frequency_cm-1": 179, "symmetry": "Au", "relative_intensity": null, "raman_active": false, "kinetic_energy": "Ca 53%, As 47%"}, {"frequency_cm-1": 182, "symmetry": "B2g", "relative_intensity": null, "raman_active": true, "kinetic_energy": "Ca 60%, As 36%"}, {"frequency_cm-1": 183, "symmetry": "B3g", "relative_intensity": null, "raman_active": true, "kinetic_energy": "Ca 57%, As 43%"}, {"frequency_cm-1": 183, "symmetry": "Ag", "relative_intensity": null, "raman_active": true, "kinetic_energy": "As 58%, Ca 41%"}, {"frequency_cm-1": 188, "symmetry": "B1u (∥ c)", "relative_intensity": 11, "raman_active": false, "kinetic_energy": "Ca 59%, As 40%"}, {"frequency_cm-1": 190, "symmetry": "B3u (∥ a)", "relative_intensity": 26, "raman_active": false, "kinetic_energy": "Ca 69%, As 28%"}, {"frequency_cm-1": 191, "symmetry": "Ag", "relative_intensity": null, "raman_active": true, "kinetic_energy": "Ca 60%, As 36%"}, {"frequency_cm-1": 192, "symmetry": "B1u (∥ c)", "relative_intensity": 44, "raman_active": false, "kinetic_energy": "Ca 61%, As 34%"}, {"frequency_cm-1": 194, "symmetry": "B2g", "relative_intensity": null, "raman_active": true, "kinetic_energy": "Ca 73%, As 22%"}, {"frequency_cm-1": 195, "symmetry": "Ag", "relative_intensity": null, "raman_active": true, "kinetic_energy": "Ca 53%, As 45%"}, {"frequency_cm-1": 204, "symmetry": "B3u (∥ a)", "relative_intensity": 47, "raman_active": false, "kinetic_energy": "Ca 68%, As 31%"}, {"frequency_cm-1": 204, "symmetry": "B3g", "relative_intensity": null, "raman_active": true, "kinetic_energy": "Ca 64%, As 33%"}, {"frequency_cm-1": 206, "symmetry": "Au", "relative_intensity": null, "raman_active": false, "kinetic_energy": "Ca 66%, As 32%"}, {"frequency_cm-1": 208, "symmetry": "B2u (∥ b)", "relative_intensity": 100, "raman_active": false, "kinetic_energy": "Ca 65%, As 33%"}, {"frequency_cm-1": 210, "symmetry": "Ag", "relative_intensity": null, "raman_active": true, "kinetic_energy": "Ca 68%, As 31%"}, {"frequency_cm-1": 211, "symmetry": "B1g", "relative_intensity": null, "raman_active": true, "kinetic_energy": "Ca 66%, As 33%"}, {"frequency_cm-1": 221, "symmetry": "B3u (∥ a)", "relative_intensity": 0, "raman_active": false, "kinetic_energy": "Ca 74%, As 18%"}, {"frequency_cm-1": 224, "symmetry": "Ag", "relative_intensity": null, "raman_active": true, "kinetic_energy": "Ca 76%"}, {"frequency_cm-1": 224, "symmetry": "B3u (∥ a)", "relative_intensity": 10, "raman_active": false, "kinetic_energy": "Ca 56%, As 33%"}, {"frequency_cm-1": 226, "symmetry": "B1u (∥ c)", "relative_intensity": 0, "raman_active": false, "kinetic_energy": "Ca 72%, As 23%"}, {"frequency_cm-1": 233, "symmetry": "B2g", "relative_intensity": null, "raman_active": true, "kinetic_energy": "Ca 67%, As 30%"}, {"frequency_cm-1": 236, "symmetry": "B2g", "relative_intensity": null, "raman_active": true, "kinetic_energy": "Ca 72%, As 24%"}, {"frequency_cm-1": 251, "symmetry": "B1u (∥ c)", "relative_intensity": 0, "raman_active": false, "kinetic_energy": "Ca 81%, As 17%"}, {"frequency_cm-1": 284, "symmetry": "B2u (∥ b)", "relative_intensity": 51, "raman_active": false, "kinetic_energy": "Al 83%", "motion": "stretches Al–As"}, {"frequency_cm-1": 286, "symmetry": "B1g", "relative_intensity": null, "raman_active": true, "kinetic_energy": "Al 83%", "motion": "stretches Al–As"}, {"frequency_cm-1": 286, "symmetry": "B3g", "relative_intensity": null, "raman_active": true, "kinetic_energy": "Al 82%", "motion": "stretches Al–As"}, {"frequency_cm-1": 286, "symmetry": "Au", "relative_intensity": null, "raman_active": false, "kinetic_energy": "Al 82%", "motion": "stretches Al–As"}, {"frequency_cm-1": 292, "symmetry": "Ag", "relative_intensity": null, "raman_active": true, "kinetic_energy": "Al 67%, Ca 18%, As 15%", "motion": "stretches Al–As"}, {"frequency_cm-1": 298, "symmetry": "B1u (∥ c)", "relative_intensity": 28, "raman_active": false, "kinetic_energy": "Al 70%, Ca 16%", "motion": "stretches Al–As"}, {"frequency_cm-1": 311, "symmetry": "B3u (∥ a)", "relative_intensity": 12, "raman_active": false, "kinetic_energy": "Al 60%, Ca 23%, As 17%", "motion": "stretches Al–As"}, {"frequency_cm-1": 320, "symmetry": "B2g", "relative_intensity": null, "raman_active": true, "kinetic_energy": "Al 62%, As 24%", "motion": "stretches Al–As"}, {"frequency_cm-1": 340, "symmetry": "B3u (∥ a)", "relative_intensity": 17, "raman_active": false, "kinetic_energy": "Al 83%", "motion": "stretches Al–As"}, {"frequency_cm-1": 347, "symmetry": "B1u (∥ c)", "relative_intensity": 5, "raman_active": false, "kinetic_energy": "Al 83%", "motion": "stretches Al–As"}, {"frequency_cm-1": 349, "symmetry": "B2g", "relative_intensity": null, "raman_active": true, "kinetic_energy": "Al 83%", "motion": "stretches Al–As"}, {"frequency_cm-1": 352, "symmetry": "Ag", "relative_intensity": null, "raman_active": true, "kinetic_energy": "Al 80%", "motion": "stretches Al–As"}]}, "structure": {"cell": {"a": 12.234, "b": 4.194, "c": 13.418}, "sites": [["Ca", "4c", 0.0678, 0.25, 0.1061], ["Ca", "4c", 0.2725, 0.25, 0.2876], ["Ca", "4c", 0.3526, 0.25, 1.0001], ["Al", "4c", 0.0597, 0.25, 0.7026], ["As", "4c", 0.0416, 0.25, 0.351], ["As", "4c", 0.1022, 0.25, 0.8847], ["As", "4c", 0.2452, 0.25, 0.6251]], "relaxed_in": "r²SCAN", "starting_structure": "a calculated one from the Materials Project"}, "ground_state": {"method": "r²SCAN", "program": "dft", "energy_above_hull_meV_per_atom": 0, "magnetic_order": "none"}, "notes_on_the_results": {"notes": ["The Born charges, as means over directions and each element's atoms, are 2.29 for Ca, 2.10 for Al and −2.99 for As. A line's dipole needn't follow from the mean Born charges, since their principal values run from 1.68 to 2.98 for Ca, from 1.74 to 2.59 for Al and from −3.73 to −2.45 for As.", "The remaining notes are on the crystal's structure and ground state.", "Learned potentials relaxed some other structures of this formula and put them higher, and DFT didn't calculate them, so one may still be lower.", "At its size, the gap in r²SCAN is typically 20 to 40% too narrow, by our tests, and can be under half the real one."]}, "run_times": {"this_property": ["r²SCAN DFPT Γ-point phonons, permittivity and Born charges with their ground state (28 atoms, 40 k-points, 176-point k-mesh for the density and further k-points of its own for the field's response): 11 min on 16 vCPUs (AMD EPYC)."]}}